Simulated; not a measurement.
{"formula": "CaCu2Sn2", "space_group": "C2/m", "property": "optical response and colour of a metal", "method": {"name": "r²SCAN", "program": "dft", "known_error": "In our tests on 21 metals, its reflectance near 633 nm missed the measured one by 4 percentage points in the median, but by 19 to 28 in copper, TiN and AuAl₂, and in an earlier test by 38 in VN."}, "notes": ["The spectrum is that of independent particles, without local fields or spin–orbit coupling. The free electrons' damping isn't calculated, but taken as 0.1 eV. The transitions between bands are smeared by 0.1 eV, and their lifetimes, which would smooth peaks and dips, are left out.", "A reflectance is a flat surface's at normal incidence, and the colour is that of its mirror reflection in daylight. They and ε are means over polarisations. The film is free-standing and has that mean ε, and the sunlight is AM1.5G. The sphere is far smaller than the wavelength, and a value for a range is a mean over photon energy. The dip is the lowest clear local minimum from 390 to 750 nm, and its place is only rough.", "r²SCAN puts the filled d bands of Cu too high, so any transitions from them begin too low, in a true metal by some tenths of an eV.", "The lowest plasmon is taken as the first energy at which ε₁ rises through zero with an ε₂ under 2, or under 5 if that zero is sharp. The strongest peak of energy loss can lie far higher. Over 8 eV ε₁ often grazes zero, so the plasmon can be many eV wide, and another zero could have counted. Its energy hasn't been tested against measurement."], "caution": "The crystal's structure or ground state is in some doubt; see the notes after the results.", "structure": {"cell": {"a": 10.953, "b": 4.209, "c": 4.816, "beta": 108.06}, "sites": [["Ca", "2a", 0, 0, 0], ["Cu", "4i", 0.2609, 0, 0.8655], ["Sn", "4i", 0.3567, 0, 0.4318]], "relaxed_in": "r²SCAN", "starting_structure": "a calculated one from the Materials Project"}, "values": {"unscreened_plasma_energy_of_free_electrons_eV": 5.29, "least_unscreened_plasma_energy_over_polarisations_eV": 4.22, "polarisation_of_plasmon_and_onset": "in the direction in which the crystal conducts best", "lowest_plasmon_eV": 12.9, "interband_onset_eV": null, "reflectance_percent": {"450 nm": 49, "550 nm": 50, "633 nm": 49, "650 nm": 48}, "permittivity_at_633_nm": {"ε1": 4.6, "ε2": 17}, "dip_in_reflectance": {"wavelength_nm": 700, "reflectance_percent": 46}, "interband_ε2": {"0.5 eV": 19, "0.75 eV": 19, "1 eV": 18, "1.25 eV": 14, "1.5 eV": 14, "2 eV": 17, "3 eV": 18, "5 eV": 6.5}, "colour_CIELAB": {"L*": 76, "a*": 0, "b*": 0, "C*": 0}, "sunlight_absorbed_by_an_opaque_piece_percent": 44, "daylight_through_a_10_nm_film_percent": 26, "width_of_hyperbolic_range_eV": 0.0, "absorption_of_a_small_sphere_in_water_um2_per_um3": {"400 to 700 nm": 14, "700 to 1350 nm": 7.8}, "mean_interband_ε2_from_800_to_2500_nm": 16}, "ground_state": {"method": "r²SCAN", "program": "dft", "energy_above_hull_meV_per_atom": 0, "magnetic_order": "none"}, "notes_on_the_results": {"notes": ["The free electrons' plasma energy is 5.29 eV (6.1 along a, 5.4 along b and 4.2 perpendicular to the ab plane). The plasmon is given for light polarised in the direction in which the crystal conducts best. With the transitions between bands, the lowest plasmon lies at 12.90 eV, where that polarisation's ε₁ rises through zero and ε₂, with the free electrons' part, is 0.51.", "Up to 8 eV, the mean ε₂ of the transitions between bands has a local peak of 18 at 3.0 eV. For light polarised in the direction in which the crystal conducts best, the ε₂ of the transitions between bands is already over 1 at 0.3 eV, the lowest energy that is looked at, so no onset is given. A clear window, in which it stays under 1 just above the plasmon, is looked for only where the plasmon lies under 5 eV.", "At 633 nm, by axis, ε is −2.5 + 15i along a, 4.8 + 18i along b and 11 + 16i perpendicular to the ab plane. Depending on the polarisation, the reflectance runs from 45 to 53%, a contrast of 8 points.", "The absorption of a small sphere of it in water has no strong, clear peak between 0.5 and 5 eV, but rises to 82 μm² per μm³ by 5 eV. The sphere's plasmon needs ε₁ near −3.5 and a small ε₂.", "From 0.93 eV to 3.03 eV, ε₁ is negative for one polarisation and positive for another. But to count as hyperbolic it has to be larger in size than ε₂ in both, and no such range is 0.05 eV wide. Within that stretch it comes nearest at 1.44 eV, where ε is −12 + 14i at 5° from a and 5.6 + 12i along b.", "The remaining notes are on the crystal's structure and ground state.", "Learned potentials relaxed some other structures of this formula and put them higher, and DFT didn't calculate them, so one may still be lower."]}, "run_times": {"this_property": ["r²SCAN single point with independent-particle optics (5 atoms, 540 k-points, 36 empty bands): 7.2 min on 4 vCPUs (AMD EPYC)."]}}